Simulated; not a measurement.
{"formula": "BaGdCuTe2Se", "space_group": "Cmcm", "property": "altermagnetism and spin splitting", "method": {"name": "r²SCAN+rVV10", "program": "dft", "known_error": "Its classing of a given order agreed with a second analysis for all 137 antiferromagnets in our tests, and r²SCAN overstated the largest splitting by 40% in the one metal that we set against photoemission (Yang et al., arXiv:2405.12575)."}, "notes": ["These values belong to the calculated collinear order, which may well not be the real one, and another order would have others.", "The remaining notes are on the crystal's structure and ground state.", "Without spin–orbit coupling, a narrow gap in r²SCAN+rVV10 of a compound of Sb, Te, Hg or Tl can be too wide as well as too narrow.", "With spin–orbit coupling a gap in r²SCAN+rVV10 is usually too narrow, so it needn't be nearer the real one than the gap without.", "r²SCAN+rVV10 can choose the wrong magnetic order, or give one to a crystal that really has none."], "caution": "Some of these results are doubtful; see the notes after them.", "values": {"is_altermagnet": true, "largest_spin_moment_within_a_sphere_μB": 6.99, "wave_type": "d", "mean_splitting_in_the_top_1_eV_of_filled_states_eV": 0.01, "mean_splitting_in_the_bottom_1_eV_of_empty_states_eV": 0.005, "largest_splitting_in_those_filled_states_eV": 0.075, "is_clearly_below_other_sorts_of_order": false, "best_other_order_less_best_altermagnet_meV_per_magnetic_atom": 0.0}, "structure": {"cell": {"a": 4.345, "b": 14.678, "c": 10.912}, "sites": [["Ba", "4c", 0, 0.27, 0.25], ["Gd", "4a", 0, 0, 0], ["Cu", "4c", 0, 0.5296, 0.25], ["Te", "8f", 0, 0.3586, 0.5626], ["Se", "4c", 0, 0.9382, 0.25]], "relaxed_in": "r²SCAN+rVV10", "starting_structure": "a calculated one from the Open Quantum Materials Database"}, "ground_state": {"method": "r²SCAN+rVV10", "program": "dft", "energy_above_hull_meV_per_atom": 0, "magnetic_order": "antiferromagnetic", "kind_of_order_is_decided_in_this_method": false}, "notes_on_the_results": {"notes": ["In the calculated order, spins are parallel out to 4.34 Å, and opposed in all of the Gd–Gd pairs at 5.46 Å and in all at 6.97 Å. The real crystal's pattern can be another.", "It is an altermagnet, of d-wave type. No translation or inversion takes one spin's atoms to the other's, but a twofold rotation does. So the two spins' bands are split, with a sign that changes across two surfaces through Γ. Of the orders that were searched, the best that isn't an altermagnet lies within 1 meV per Gd of it, which is too close to rank. That compares the best order of each sort on the structure and k-points of the search's rougher runs, and so leaves out what each gains by relaxing. An order that alternates from cell to cell is no altermagnet. For each of the 5 distinct ways to double the cell, the one that is most like this order was also run, with no atom moved from this order's own relaxed structure. The lowest of those, which alternates across the (010) planes, lies within 1 meV per Gd of it, which is too close to rank. The energy that is given for the best other order counts the lowest of the doubled cells too.", "The splittings leave out spin–orbit coupling, and are between each band and the same band of the other spin at its k-point. A mean splitting is over a mesh of 251 k-points that is skewed to keep off the planes where symmetry allows no splitting. The largest splitting found in the top 1 eV of the filled states is 0.075 eV, between −0.52 and −0.45 eV from the valence top, at a point near k = (0.05, 0.25, 0.38). Bands are paired in order of energy, which understates a splitting where they cross. Here k is in the reciprocal axes of the conventional cell.", "The remaining notes are on the crystal's structure and ground state.", "The magnetic order is undecided, since the lowest states are too close to rank with confidence.", "The gap depends on the order: in r²SCAN+rVV10 and on the same k-points, another state, with a net moment of 7.0 μB per formula unit, has a gap that is 0.19 eV narrower."]}, "run_times": {"this_property": ["r²SCAN+rVV10 single point with band energies (12 atoms, 120 k-points, bands at 125 k-points, spin-polarised): 27 s on 16 vCPUs (AMD EPYC).", "r²SCAN+rVV10 single point, 6 runs (spin-polarised): from 19 s (12 atoms, 80 k-points) to 88 s (24 atoms, 40 k-points) on 16 vCPUs (Intel Xeon), summing to 6.2 min.", "Together these used 1.8 vCPU-hours."]}}